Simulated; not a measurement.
{"formula": "Fr2AgBiCl6", "space_group": "Fm-3m", "property": "refractive index and optical absorption", "method": {"name": "r²SCAN+rVV10 by independent particles, moved to HSE06's gap, without excitons, local fields, phonons or spin–orbit coupling", "program": "dft", "known_error": "In our tests on 54 crystals with direct gaps over 1.2 eV, it missed the refractive index measured below the gap by 3% on average, while Abbe numbers were about a quarter too high, and absorption near the edge was often only half the measured."}, "notes": ["The onsets share the error of HSE06's gap. In our tests on 56 compounds of Tl, Pb or Bi, HSE06 without spin–orbit coupling missed the measured gap by 0.5 eV on average, and was usually too wide.", "Coordinates of k are in the reciprocal axes of the conventional cell.", "The remaining notes are on the crystal's structure and ground state.", "Nearly all the compounds of Fr from which the hull is built are copies of like elements' compounds, so a missing competing phase is likelier than usual.", "r²SCAN+rVV10 puts Cu's and Ag's filled d levels too high, so such a compound's gap is typically 1 to 2 eV too narrow, and can close.", "With spin–orbit coupling a gap in r²SCAN+rVV10 is usually too narrow, so it needn't be nearer the real one than the gap without."], "caution": "Some of these results are doubtful; see the notes after them.", "values": {"refractive_index_at_long_wavelengths": 2.0, "electronic_permittivity": 3.99, "refractive_index_at_589_nm": 2.09, "abbe_number": 14, "onset_of_direct_absorption_at_1_per_μm_eV": 3.84, "onset_above_band_gap_eV": 1.06, "onset_of_direct_absorption_at_10_per_μm_eV": 3.84, "direct_absorption_at_589_nm_per_μm": 0, "efficiency_of_an_ideal_solar_cell_0.5_μm_thick_by_direct_absorption_percent": 0.1}, "structure": {"cell": {"a": 10.763}, "sites": [["Fr", "8c", 0.25, 0.25, 0.25], ["Ag", "4a", 0, 0, 0], ["Bi", "4b", 0.5, 0.5, 0.5], ["Cl", "24e", 0.2489, 0, 0]], "relaxed_in": "r²SCAN+rVV10", "starting_structure": "a guess, made by putting other elements into another crystal's structure, with its cell estimated from like compounds, by learned potentials and a fit to DFT's volumes"}, "ground_state": {"method": "r²SCAN+rVV10", "program": "dft", "energy_above_hull_meV_per_atom": 0, "magnetic_order": "none"}, "notes_on_the_results": {"notes": ["Every transition is moved up by 0.68 eV, which makes the least direct gap 3.84 eV, as in HSE06. The band gap in HSE06 is 2.78 eV, and without phonons nothing is absorbed between the two.", "The transition across r²SCAN+rVV10's least direct gap, at a point near k = (0.78, 0.44, 0.22), is allowed: its Kane energy 2|p|²/m is 2.01 eV, as a mean over polarisations.", "Up to 11 eV, the mean ε₂, smoothed by 0.1 eV, has 5 peaks, of which the lowest in energy and the most prominent are 3.6 at 4.0 eV, 6.4 at 4.6 eV, 2.5 at 8.1 eV and 4.1 at 9.8 eV.", "Sunlight (AM1.5G) offers 3.2 mA/cm² above the band gap of 2.78 eV, of which a film 500 nm thick on a mirror, with no reflection at its front, absorbs 0.1 by direct transitions. With only the radiative loss of a perfect absorber with that gap, a film's efficiency would be 0.1%. With so indirect a gap a real film also absorbs with a phonon's help, as silicon does, and could be far more efficient.", "Spin–orbit coupling, which is left out, narrows the least direct gap by 1.06 eV, and may move the onsets by as much. A solar cell's efficiency could be far from this one."]}, "run_times": {"this_property": ["HSE06 single point with band energies (10 atoms, 3×3×3 k-mesh, bands at 4 k-points): 19 s on 16 vCPUs (Intel Xeon).", "r²SCAN+rVV10 single point with independent-particle optics, 2 runs (10 atoms, 4×4×4 k-mesh): 40 s (1 k-point for the optics, 23 empty bands) and 2.3 min (55 empty bands, k·p interpolation between the k-points) on 4 vCPUs (Intel Xeon).", "Together these used 17 vCPU-minutes."]}}